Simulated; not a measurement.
{"formula": "Tl2ZrCl6", "space_group": "Fm-3m", "property": "effective masses", "method": {"name": "r²SCAN+rVV10 without spin–orbit coupling or phonons, as the bare bands' conductivity masses, averaged over each edge's carriers at 300 K", "program": "The DFT code and BoltzTraP2 26.3.1", "known_error": "In our tests against HSE06 with spin–orbit coupling, r²SCAN's mean masses were 8% off for the electrons of 12 semiconductors and 13% off for the holes of nine, which were mostly too light."}, "notes": ["The distance to the next band is the least at one k-point, among the states within 0.1 eV of the edge.", "The remaining notes are on the crystal's structure and ground state.", "The gap of a halide in r²SCAN+rVV10 is typically 25 to 35% too narrow, by our tests."], "values": {"electron_mass_mₑ": 2.2, "electron_density_of_states_mass_mₑ": 4.8, "effective_density_of_conduction_states_at_300_K_per_cm3": 2.6e+20, "conduction_bottom_at": "Γ", "distance_to_the_next_conduction_band_eV": 0.0, "hole_mass_mₑ": 1.6, "hole_density_of_states_mass_mₑ": 8.6, "effective_density_of_valence_states_at_300_K_per_cm3": 6.4e+20, "valence_top_at": "X", "distance_to_the_next_valence_band_eV": 0.0}, "structure": {"cell": {"a": 9.92}, "sites": [["Tl", "8c", 0.25, 0.25, 0.25], ["Zr", "4a", 0, 0, 0], ["Cl", "24e", 0.2483, 0, 0]], "relaxed_in": "r²SCAN+rVV10", "starting_structure": "a calculated one, made by putting other elements into a structure from the Materials Project or the Crystallography Open Database and relaxing it with the learned potential PET-OMat"}, "ground_state": {"method": "r²SCAN+rVV10", "program": "dft", "energy_above_hull_meV_per_atom": 0, "magnetic_order": "none"}, "notes_on_the_results": {"notes": ["Three bands meet at the conduction bottom, to within 5 meV.", "Two bands meet at the valence top, to within 5 meV."]}, "run_times": {"this_property": ["r²SCAN+rVV10 single point with band energies (9 atoms, 4×4×4 k-mesh, bands at 16 k-points): 15 s on 4 vCPUs (Intel Xeon).", "r²SCAN+rVV10 single point with band energies, 4 runs (9 atoms, 4×4×4 k-mesh): from 4 s (bands at 80 k-points) to 38 s (bands at 320 k-points) on 16 vCPUs, summing to 69 s.", "BoltzTraP2, band interpolation and Boltzmann transport (9 atoms, 9 bands, 261 irreducible k-points): 6 s on 4 vCPUs (AMD EPYC).", "Together these used 20 vCPU-minutes."]}}